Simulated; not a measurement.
{"material": "R-3c Ni₃C(10-14) on P-3m1 Ni₂In₃(01-11)", "family": "joints between two conductors", "design": {"substrate": "Ni2In3", "film": "Ni3C", "fit": 1}, "method": "One abrupt interface between two stoichiometric slabs in vacuum, at 0 K, with the film strained to the substrate. Indices are on the axes of each space group's standard setting. Each crystal was relaxed beforehand in r²SCAN+rVV10 in VASP. The learned potential PET-MAD ranked its faces and endings, and with D3 chose the arrangement, and but for magnetic metals and some other magnets set the film's thinning and inner displacements and each slab's far face, which DFT holds as they are. r²SCAN+rVV10 in our DFT code (PAW, 480 eV, dipole correction) relaxed up to 6 Å on each side of the interface, and the same atoms of each slab alone, for up to three pairs of endings. The values are those of the pair with the highest work of separation less the cost of its two cuts, which is the potential's less what the bare slabs gain in DFT.", "check_against_measurements": {"summary": "The works were compared with published values for 30 pairs. The 6 pairs of solid elements, whose values rest on estimated surface energies, were 0.27 J/m² off (root mean square), but the 24 of a metal on a carbide, nitride or boride, mostly measured as liquid drops and then raised by 28% (the median by which the solid metals' calculated surface energies exceed their liquids' measured surface tensions), were 1.3 J/m² too high on average, and their differences hardly beat predicting none (1.15 against 1.26 J/m²). The work functions of 41 faces, nearly all of elements, were 0.31 eV off, and 0.11 eV too low on average. Works between other compounds, and the distance, are unchecked. About a fifth of the library was added after this comparison: most of its magnets, ordered alloys and semimetals, every crystal of over 24 atoms, and those with Pr, Nd or a noble gas.", "properties": {"work of separation": {"bar": "missed, with an error in a change of 1.18 J/m², against a bar of 0.45 and 1.44 for predicting no change", "least_change_taken_as_resolved": "1.45 J/m²"}, "contact potential": {"bar": "missed, with an error in a change of 0.41 eV, against a bar of 0.30 and 0.82 for predicting no change", "least_change_taken_as_resolved": "0.45 eV"}}}, "warnings": ["Nothing tests how far the two crystals would react in time, or whether this interface could be grown. Other faces, endings or oxygen contents can give very different values."], "substrate": {"formula": "Ni2In3", "space_group": "P-3m1", "lattice_lengths_A": [4.377, 4.377, 5.264], "face": "(01-11)", "cells_in_the_ending": 1, "outer_planes_before_relaxing": "In, Ni at 0.4 Å, In at 1.0 Å, Ni at 1.6 Å", "on_the_relaxed_bare_face": "each element's outermost atom lies at a depth of 0.0 Å for In and 0.4 Å for Ni", "bare_work_function_eV": 4.31}, "film": {"formula": "Ni3C", "space_group": "R-3c", "lattice_lengths_A": [4.548, 4.548, 12.779], "face": "(10-14)", "cells_in_the_ending": 1, "outer_planes_before_relaxing": "Ni₂, Ni₂ at 0.9 Å, Ni₂C₂ at 1.7 Å, Ni₂ at 2.5 Å", "on_the_relaxed_bare_face": "each element's outermost atom lies at a depth of 0.0 Å for Ni and 1.4 Å for C", "note": "The lattice lengths are the unstrained crystal's, and the bare levels the strained film's.", "bare_work_function_eV": 4.4}, "fit": "2 cells of Ni₃C(10-14) on 2 of Ni₂In₃(01-11), with [1-210] along [2-1-10], in 56.8 Å² and 120 atoms; the film is strained by −3.8% and −4.1% in the plane and +4.6% along its normal", "values": {"work_of_separation_J_per_m2": 3.18, "shortest_distance_across_A": 2.31, "contact_potential_eV": 0.09}, "standard_errors": {}, "definitions": {"work_of_separation_J_per_m2": "The energy to part the interface into two relaxed slabs, with the film still strained.", "shortest_distance_across_A": "The shortest distance between an atom of the substrate and one of the film.", "contact_potential_eV": "The film's work function less the substrate's, on the bare faces that join."}, "search": ["the learned potential PET-MAD, with D3's dispersion, relaxed 48 placings of 3 pairs of endings, and has a work of separation of 3.41 J/m² for this one", "Ni₂In₃ ends, before relaxing and in one cell of its face, in In, Ni at 0.4 Å, In at 1.0 Å, Ni at 1.6 Å", "Ni₃C ends, before relaxing and in one cell of its face, in Ni₂, Ni₂ at 0.9 Å, Ni₂C₂ at 1.7 Å, Ni₂ at 2.5 Å"], "other_endings": ["in the same DFT with Ni₃C ending in Ni₂, Ni₂C₂ at 0.8 Å, Ni₂ at 1.6 Å, Ni₂ at 2.5 Å, which ranks 0.35 J/m² behind: contact potential +0.35 eV and work of separation 2.63 J/m², with a bare work function of 4.66 eV for Ni₃C and C–Ni nearest across (its joined cell's furthest atom, of Ni, moved 1.14 Å)", "in the same DFT with Ni₃C ending in Ni₂C₂, Ni₂ at 0.8 Å, Ni₂ at 1.7 Å, Ni₂C₂ at 2.5 Å, which ranks 0.66 J/m² behind: contact potential +1.15 eV and work of separation 2.52 J/m², with a bare work function of 5.46 eV for Ni₃C and C–Ni nearest across (its joined cell's furthest atom, of Ni, moved 1.44 Å; less sure, for a rearranged joined cell)"], "bonding": "shortest distance across 2.31 Å (Ni–Ni, the film's atom first); contacts within 1.17 times their covalent radii and 0.7 Å of both atoms' shortest: Ni–Ni 14.1 per nm² at 2.31–2.72 Å, Ni–In 33.5 per nm² at 2.48–3.11 Å", "structure": {"cell_A": [[4.377, 0.0, 0.0], [0.0, 12.974, 0.0], [0.0, 0.0, 38.4]], "symbols": "In Ni In Ni In In Ni In Ni In In Ni In Ni In In Ni In Ni In In Ni In Ni In In Ni In Ni In In Ni In Ni In In Ni In Ni In Ni Ni C C Ni Ni Ni Ni Ni Ni C C Ni Ni Ni Ni Ni Ni C C Ni Ni Ni Ni Ni Ni C C Ni Ni Ni Ni Ni Ni C C Ni Ni Ni Ni Ni Ni C C Ni Ni Ni Ni Ni Ni C C Ni Ni Ni Ni Ni Ni C C Ni Ni Ni Ni Ni Ni C C Ni Ni Ni Ni Ni Ni C C Ni Ni Ni Ni", "substrate_atoms": 40, "positions_from_the_learned_potential_A": [[0.0, 2.96, 7.2], [2.19, 1.47, 7.68], [0.0, 0.02, 7.83], [0.0, 5.31, 8.63], [2.19, 3.69, 9.02], [2.19, 0.9, 10.19], [2.19, 5.79, 10.55], [0.0, 4.42, 11.11], [2.19, 3.08, 11.73], [0.0, 1.44, 12.08], [2.22, 5.21, 13.2], [4.29, 3.55, 13.57], [2.05, 2.21, 14.2], [4.24, 0.86, 14.83], [0.07, 5.73, 15.02], [3.98, 3.07, 16.27], [1.83, 1.25, 16.65], [3.96, 0.12, 17.6], [0.4, 5.34, 17.51], [1.58, 3.2, 18.27], [2.19, 9.45, 7.2], [0.0, 7.95, 7.68], [2.19, 6.51, 7.83], [2.19, 11.8, 8.63], [0.0, 10.18, 9.02], [4.38, 7.39, 10.19], [0.0, 12.28, 10.55], [2.19, 10.9, 11.11], [0.0, 9.56, 11.73], [2.19, 7.93, 12.08], [4.34, 11.7, 13.21], [2.3, 10.05, 13.6], [0.16, 8.69, 14.17], [2.33, 7.36, 14.85], [2.06, 12.21, 15.1], [2.76, 9.6, 16.28], [0.33, 7.71, 16.58], [2.58, 6.66, 17.73], [1.83, 11.82, 17.69], [0.85, 9.52, 18.29], [0.64, 1.44, 31.07], [3.55, 11.17, 31.07], [4.31, 3.08, 31.2], [4.26, 12.8, 31.2], [2.81, 0.53, 30.32], [1.38, 3.77, 30.32], [3.56, 2.73, 29.53], [0.63, 12.46, 29.53], [2.92, 11.52, 28.6], [1.27, 1.79, 28.6], [2.09, 0.17, 28.62], [2.1, 3.41, 28.62], [0.62, 4.09, 27.74], [3.57, 0.85, 27.74], [1.39, 12.78, 26.91], [2.81, 3.05, 26.91], [0.72, 2.12, 26.04], [3.47, 11.85, 26.04], [4.28, 3.74, 26.04], [4.29, 0.5, 26.04], [2.8, 1.16, 25.16], [1.39, 4.41, 25.16], [3.62, 3.35, 24.33], [0.63, 0.16, 24.32], [2.9, 12.15, 23.49], [1.33, 2.43, 23.43], [2.16, 0.83, 23.43], [2.16, 4.05, 23.47], [0.51, 11.22, 22.54], [3.65, 1.43, 22.48], [1.44, 0.38, 21.77], [2.96, 3.69, 21.8], [0.96, 2.78, 20.89], [3.4, 12.63, 20.62], [0.04, 4.38, 20.88], [0.16, 1.11, 20.71], [3.2, 2.05, 19.95], [1.19, 11.55, 20.02], [3.62, 4.34, 19.23], [1.35, 0.79, 19.28], [0.64, 7.93, 31.07], [3.55, 4.68, 31.07], [4.31, 9.56, 31.2], [4.26, 6.32, 31.2], [2.81, 7.01, 30.32], [1.38, 10.26, 30.32], [3.56, 9.21, 29.53], [0.63, 5.97, 29.53], [2.92, 5.03, 28.6], [1.27, 8.28, 28.6], [2.09, 6.65, 28.62], [2.1, 9.9, 28.62], [0.62, 10.58, 27.74], [3.57, 7.34, 27.74], [1.39, 6.3, 26.91], [2.81, 9.54, 26.91], [0.72, 8.6, 26.04], [3.47, 5.36, 26.04], [4.28, 10.23, 26.04], [4.29, 6.98, 26.04], [2.8, 7.65, 25.16], [1.39, 10.89, 25.16], [3.53, 9.88, 24.34], [0.61, 6.62, 24.34], [2.93, 5.69, 23.48], [1.23, 8.93, 23.47], [2.07, 7.3, 23.45], [2.03, 10.56, 23.44], [0.7, 4.75, 22.59], [3.52, 8.02, 22.6], [1.32, 7.01, 21.75], [2.66, 10.21, 21.72], [0.55, 9.28, 20.86], [3.46, 5.98, 21.02], [4.08, 10.93, 20.83], [4.15, 7.64, 20.85], [2.64, 8.24, 20.01], [1.45, 5.16, 20.01], [3.19, 10.57, 19.24], [0.43, 7.18, 19.17]], "relaxed_positions_A": [[0.0, 2.96, 7.2], [2.19, 1.47, 7.68], [0.0, 0.02, 7.83], [0.0, 5.31, 8.63], [2.19, 3.69, 9.02], [2.19, 0.9, 10.19], [2.19, 5.79, 10.55], [0.0, 4.42, 11.11], [2.19, 3.08, 11.73], [0.0, 1.44, 12.08], [2.21, 5.21, 13.21], [4.28, 3.55, 13.58], [2.05, 2.2, 14.2], [4.24, 0.87, 14.83], [0.07, 5.73, 15.04], [3.98, 3.07, 16.27], [1.8, 1.25, 16.66], [3.94, 0.13, 17.6], [0.4, 5.34, 17.51], [1.59, 3.2, 18.27], [2.19, 9.45, 7.2], [0.0, 7.95, 7.68], [2.19, 6.51, 7.83], [2.19, 11.8, 8.63], [0.0, 10.18, 9.02], [4.38, 7.39, 10.19], [0.0, 12.28, 10.55], [2.19, 10.9, 11.11], [0.0, 9.56, 11.73], [2.19, 7.93, 12.08], [4.34, 11.7, 13.22], [2.29, 10.05, 13.6], [0.15, 8.68, 14.17], [2.32, 7.37, 14.84], [2.06, 12.22, 15.11], [2.75, 9.61, 16.28], [0.35, 7.72, 16.59], [2.58, 6.66, 17.73], [1.81, 11.82, 17.68], [0.86, 9.52, 18.3], [0.65, 1.47, 31.08], [3.55, 11.2, 31.08], [4.32, 3.11, 31.22], [4.26, 12.84, 31.22], [2.81, 0.56, 30.34], [1.39, 3.81, 30.34], [3.56, 2.76, 29.54], [0.64, 12.49, 29.54], [2.92, 11.55, 28.61], [1.28, 1.82, 28.61], [2.1, 0.2, 28.63], [2.1, 3.44, 28.63], [0.62, 4.12, 27.75], [3.58, 0.88, 27.75], [1.39, 12.82, 26.92], [2.81, 3.09, 26.92], [0.73, 2.15, 26.05], [3.47, 11.88, 26.05], [4.29, 3.77, 26.05], [4.29, 0.53, 26.05], [2.8, 1.2, 25.17], [1.4, 4.44, 25.17], [3.62, 3.37, 24.33], [0.64, 0.18, 24.33], [2.9, 12.17, 23.51], [1.33, 2.45, 23.45], [2.17, 0.85, 23.45], [2.15, 4.07, 23.48], [0.51, 11.23, 22.56], [3.66, 1.44, 22.49], [1.46, 0.4, 21.78], [2.94, 3.7, 21.81], [0.95, 2.78, 20.89], [3.41, 12.62, 20.65], [0.04, 4.38, 20.89], [0.15, 1.11, 20.72], [3.19, 2.03, 19.96], [1.21, 11.54, 20.03], [3.62, 4.35, 19.24], [1.33, 0.78, 19.29], [0.65, 7.96, 31.08], [3.55, 4.71, 31.08], [4.32, 9.6, 31.22], [4.26, 6.35, 31.22], [2.81, 7.05, 30.34], [1.39, 10.29, 30.34], [3.56, 9.25, 29.54], [0.64, 6.0, 29.54], [2.92, 5.07, 28.61], [1.28, 8.31, 28.61], [2.1, 6.69, 28.63], [2.1, 9.93, 28.63], [0.62, 10.61, 27.75], [3.58, 7.37, 27.75], [1.39, 6.33, 26.92], [2.81, 9.57, 26.92], [0.73, 8.64, 26.05], [3.47, 5.39, 26.05], [4.29, 10.26, 26.05], [4.29, 7.02, 26.05], [2.8, 7.68, 25.17], [1.4, 10.93, 25.17], [3.54, 9.9, 24.34], [0.6, 6.64, 24.34], [2.92, 5.71, 23.5], [1.24, 8.95, 23.48], [2.06, 7.32, 23.46], [2.03, 10.58, 23.45], [0.68, 4.75, 22.62], [3.53, 8.02, 22.61], [1.32, 7.0, 21.77], [2.68, 10.21, 21.74], [0.56, 9.28, 20.88], [3.47, 5.99, 21.04], [4.1, 10.93, 20.84], [4.16, 7.64, 20.86], [2.64, 8.23, 20.03], [1.45, 5.16, 20.02], [3.2, 10.57, 19.24], [0.42, 7.18, 19.18]], "largest_force_eV_per_A": 0.027}, "run_times": ["structure search with the learned potential PET-MAD and D3 (120 atoms): 177 s on 16 vCPUs (Intel Xeon).", "r²SCAN+rVV10 relaxation of a slab in our DFT code, 7 runs (40 to 120 atoms): 98 to 466 s each on 16 vCPUs (Intel Xeon).", "r²SCAN+rVV10 single point of a slab in our DFT code, 7 runs (40 to 120 atoms): 95 to 700 s each on 16 vCPUs (Intel Xeon)."]}